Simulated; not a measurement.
{"formula": "CaMnF6", "space_group": "C2/m", "property": "magnetocrystalline anisotropy and orbital moments", "method": {"name": "r²SCAN with spin–orbit coupling, in the projected form, by second variation", "program": "dft", "known_error": "On insulators with first-row d³ or high-spin d⁵ ions in our tests, it missed the measured anisotropy by up to 0.35 meV per magnetic atom. On eight of those in the DFT code, second variation missed by up to 0.13 meV, which was half of that crystal's measured value, and gave the wrong sign for one with a tiny anisotropy. r²SCAN has no unique form for spins that can tilt. On 60 random magnets with small cells, in the DFT code but with older PAW data and coarser k-meshes, the spin–orbit part in its multicollinear form, which we trust less, differed from the projected form's by a median of 21%, and had the other sign for 6. In the projected form, second variation came within 10% of self-consistent runs for 56 of the 58 of those that had both."}, "notes": ["These values belong to the calculated collinear order, which may well not be the real one, and another order would have others.", "The anisotropy is for 0 K, and includes the dipolar energy. We haven't tested the orbital moments against measurements.", "An element's sites are numbered as they come in the structure.", "The remaining notes are on the crystal's structure and ground state.", "In our tests on five chlorides and bromides, the gap in r²SCAN with a U was up to 1.5 eV too narrow. We have tested no fluoride, whose gap may be several eV too narrow.", "r²SCAN+U can choose the wrong magnetic order, or give one to a crystal that really has none."], "caution": "Some of these results are doubtful; see the notes after them.", "values": {"anisotropy_constant_MJ_per_m3": 0.0012, "anisotropy_energy_meV_per_magnetic_atom": 0.0009, "easy_axis": "[1 0.19 0.75]", "hard_axis": "[−0.01 1 0.77]", "direction_is_clear_of_the_known_error": false, "orbital_moments_μB": {"spins along [1 0.19 0.75]": {"Mn": -0.017}, "spins along [0.16 −0.60 1]": {"Mn": -0.017}}}, "structure": {"cell": {"a": 9.417, "b": 5.731, "c": 5.469, "beta": 124.72}, "sites": [["Ca", "2a", 0, 0, 0], ["Mn", "2d", 0, 0.5, 0.5], ["F", "4i", 0.2798, 0, 0.3948], ["F", "8j", 0.0558, 0.2771, 0.7746]], "relaxed_in": "r²SCAN+U (U = 1.7 eV on Mn)", "starting_structure": "a calculated one from the Alexandria database"}, "ground_state": {"method": "r²SCAN+U", "program": "dft", "energy_above_hull_meV_per_atom": 6, "magnetic_order": "antiferromagnetic", "kind_of_order_is_decided_in_this_method": false}, "notes_on_the_results": {"notes": ["In the calculated order, spins are opposed in all of the Mn–Mn pairs at 5.47 Å and in half at 5.51 Å. The real crystal's pattern can be another.", "Spin–orbit coupling is added to the collinear state by second variation. In r²SCAN the spin moments within atomic spheres are Mn ±2.43, F1 ±0.03, F2 ±0.03 μB. This calculation leaves out the U, so its moments and gap differ from the ground state's. Without spin–orbit coupling, and on a rough k-mesh, the gap is about 3.6 eV.", "The easiest direction comes out as [1 0.19 0.75]. Spins along [0.16 −0.60 1] cost 0.0009 meV per magnetic atom more, and along [−0.01 1 0.77], the hardest, 0.0147. The barrier between the first two is K = 0.0012 MJ/m³. K is less than semilocal functionals usually miss by in an insulator, so which direction is easier isn't settled. The order has less symmetry than the crystal, and this is for the domain whose spins are reversed by the shortest step along [1 −1 0] and kept by that along [110].", "In meV per magnetic atom, the energy along [0.16 −0.60 1] less that along [1 0.19 0.75] is made of +0.0008 from spin–orbit coupling in second variation and +0.0001 from the dipolar fields between the atoms (without a sample's shape). Half the change in each element's spin–orbit energy is Ca +0.0001, Mn +0.0007, F +0.0000. That splits what two elements cause together equally between them, and would add up to the first part if second order were exact.", "Orbital moments are means over a site's atoms, projected on orthogonalised (Löwdin) atomic orbitals, in second variation, and positive where parallel to the atom's spin.", "The dipolar part is summed over the spin density of the run without spin–orbit coupling. It leaves out each atom's field on itself, taking an atom to be all the points that lie nearest to it. With touching spheres as the atoms, it would be +0.0002 meV per magnetic atom, in place of +0.0001.", "In its projected form, r²SCAN sees the spin density only along the direction that is being tested, so a tilt of the spins away from that direction has no exchange field.", "The finest k-mesh has 320 points, with a smearing of 0.05 eV. The directions are compared by their free energies at that smearing. The PAW data and the cutoff, of 627 eV, are the defaults of the DFT code.", "The remaining notes are on the crystal's structure and ground state.", "The crystal's relaxation moved far from the starting structure.", "The crystal lies 6 meV per atom above another structure of this formula, one from the Materials Project in space group R-3.", "The magnetic order is undecided, since the lowest states are too close to rank with confidence.", "The gap depends on the order: in r²SCAN+U and on the same k-points, another state, with a net moment of 3.0 μB per formula unit, has a gap that is 0.08 eV narrower."]}, "run_times": {"this_property": ["r²SCAN single point (16 atoms, 40 k-points, spin-polarised): 25 s on 4 vCPUs (Intel Xeon).", "NumPy and SciPy, dipolar sum over the spin density: 12 s on 4 vCPUs (Intel Xeon).", "r²SCAN single point with force-theorem magnetic anisotropy, continued from the converged state, 2 runs (16 atoms, 40 k-points, spin-polarised): 1.8 min and 6.4 min (320-point k-mesh for the non-self-consistent bands) on 4 vCPUs (Intel Xeon).", "Together these used 35 vCPU-minutes."]}}